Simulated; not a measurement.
{"formula": "La2CoCrO6", "space_group": "P2_1/c", "property": "phonon spectrum", "method": {"name": "harmonic phonons by finite displacements in r²SCAN+U", "program": "The DFT code for the forces and phonopy 4.13 for the interpolation, with our own scripts for the force constants and sums", "known_error": "In our tests of r²SCAN on magnetic insulators, mostly with a U, the highest optical frequency at Γ, without any longitudinal shift, was typically 1% from the measured one and at worst 35% (17 crystals), and the entropy, which lacks the spins' part, up to 22% too low (4)."}, "notes": ["The force constants are from frozen waves at 8 distinct wavevectors, on a superlattice that is at least 10 Å across.", "The LO–TO splitting is from Born charges and ε∞ found by perturbation theory with PBEsol+U, on the crystal as relaxed in PBEsol+U, with a U of 3.32 eV on Co and 2.8 eV on Cr, so the longitudinal modes and the highest frequency are less sure than the rest.", "The sums over the modes are given whether or not the crystal survives to each temperature, and leave out anharmonicity, thermal expansion and the spins' part.", "An instability between the calculated wavevectors could be missed, as could a weak one to a uniform strain.", "The Debye temperature is that of a Debye spectrum with the same mean frequency, and can lie far from the usual one, which rests on the sound waves.", "The dispersion's lines are in the reciprocal axes of the conventional cell, and run from Γ up to the wave that doubles the primitive cell. A point with * is interpolated, which is least sure for the lowest branches, and can make a real mode imaginary. At ζ = 0 the longitudinal modes have their shift for that direction.", "Wavevectors q are in the reciprocal axes of the conventional cell.", "The remaining notes are on the crystal's structure and ground state.", "In our tests on oxides, the gap in r²SCAN with a U missed measured ones by 0.5 eV on average, and was about as often too wide as too narrow.", "r²SCAN+U can choose the wrong magnetic order, or give one to a crystal that really has none."], "values": {"has_imaginary_modes": false, "highest_frequency_cm-1": 701, "optical_frequencies_at_gamma_cm-1": [73, 87, 103, 117, 130, 131, 137, 137, 145, 157, 163, 169, 178, 178, 185, 194, 198, 256, 260, 261, 271, 278, 285, 304, 317, 320, 323, 337, 346, 349, 355, 358, 364, 369, 397, 399, 399, 418, 419, 420, 427, 440, 451, 494, 521, 536, 542, 545, 547, 548, 551, 551, 553, 560, 638, 678, 692], "frequencies_at_zone_boundary_cm-1": {"q = (0, 0, 1/2)": [60, 60, 73, 73, 118, 118, 121, 121, 131, 131, 138, 138, 156, 156, 183, 183, 184, 184, 199, 199, 237, 237, 273, 273, 298, 298, 307, 307, 318, 318, 341, 341, 350, 350, 366, 366, 386, 386, 402, 402, 410, 410, 444, 444, 467, 467, 494, 494, 543, 543, 546, 546, 553, 553, 556, 556, 656, 656, 691, 691], "q = (1/2, 1/2, 1/2)": [83, 83, 89, 89, 100, 100, 126, 126, 129, 129, 140, 140, 194, 194, 200, 200, 215, 215, 262, 262, 276, 276, 277, 277, 280, 280, 290, 290, 304, 304, 333, 333, 348, 348, 360, 360, 371, 371, 395, 395, 421, 421, 431, 431, 496, 496, 522, 522, 539, 539, 544, 544, 549, 549, 553, 553, 644, 644, 674, 674], "q = (0, 1/2, 0)": [85, 85, 96, 96, 111, 111, 126, 126, 135, 135, 140, 140, 191, 191, 201, 201, 214, 214, 217, 217, 240, 240, 282, 282, 298, 298, 314, 314, 318, 318, 340, 340, 344, 344, 358, 358, 368, 368, 413, 413, 418, 418, 436, 436, 464, 464, 498, 498, 537, 537, 543, 543, 549, 549, 572, 572, 661, 661, 691, 691], "q = (1/2, 0, 1/2)": [87, 87, 88, 88, 105, 105, 119, 119, 135, 135, 138, 138, 188, 188, 189, 189, 202, 202, 217, 217, 240, 240, 253, 253, 284, 284, 294, 294, 321, 321, 332, 332, 363, 363, 369, 369, 376, 376, 392, 392, 411, 411, 414, 414, 501, 501, 520, 520, 531, 531, 541, 541, 549, 549, 570, 570, 666, 666, 694, 694], "q = (1/2, 1/2, 0)": [88, 88, 89, 89, 109, 109, 112, 112, 138, 138, 144, 144, 207, 207, 210, 210, 234, 234, 240, 240, 246, 246, 262, 262, 294, 294, 295, 295, 312, 312, 322, 322, 357, 357, 370, 370, 377, 377, 388, 388, 415, 415, 423, 423, 508, 508, 511, 511, 538, 538, 543, 543, 548, 548, 561, 561, 655, 655, 678, 678], "q = (1/2, 0, 0)": [88, 95, 96, 104, 105, 112, 117, 122, 124, 129, 129, 136, 185, 186, 195, 196, 204, 211, 216, 227, 239, 241, 253, 259, 277, 278, 283, 286, 323, 332, 338, 342, 349, 357, 364, 367, 375, 376, 389, 393, 408, 409, 410, 416, 504, 507, 511, 512, 527, 532, 533, 537, 567, 567, 569, 571, 667, 670, 699, 701], "q = (0, 1/2, 1/2)": [96, 96, 105, 105, 106, 106, 113, 113, 130, 130, 138, 138, 198, 198, 200, 200, 216, 216, 217, 217, 272, 272, 276, 276, 290, 290, 298, 298, 319, 319, 329, 329, 349, 349, 363, 363, 381, 381, 392, 392, 422, 422, 429, 429, 482, 482, 484, 484, 530, 530, 540, 540, 567, 567, 571, 571, 664, 664, 698, 698]}, "dispersion_cm-1": {"(ζ, 0, 0)": {"ζ = 0": [0, 0, 0, 73, 87, 103, 117, 130, 131, 137, 137, 145, 157, 163, 171, 178, 185, 194, 197, 215, 256, 260, 263, 271, 278, 285, 304, 320, 322, 323, 345, 346, 349, 356, 364, 365, 369, 397, 399, 399, 418, 420, 421, 440, 451, 478, 494, 521, 536, 542, 545, 548, 551, 551, 552, 553, 638, 658, 678, 692], "ζ = 1/4*": [60, 64, 84, 90, 100, 102, 125, 127, 133, 134, 141, 145, 165, 174, 175, 181, 189, 201, 207, 222, 229, 247, 255, 265, 279, 280, 304, 316, 322, 334, 340, 343, 347, 359, 359, 363, 371, 384, 395, 406, 407, 412, 420, 427, 475, 499, 506, 511, 532, 534, 536, 541, 558, 561, 562, 565, 656, 663, 687, 697], "ζ = 1/2": [88, 95, 96, 104, 105, 112, 117, 122, 124, 129, 129, 136, 185, 186, 195, 196, 204, 211, 216, 227, 239, 241, 253, 259, 277, 278, 283, 286, 323, 332, 338, 342, 349, 357, 364, 367, 375, 376, 389, 393, 408, 409, 410, 416, 504, 507, 511, 512, 527, 532, 533, 537, 567, 567, 569, 571, 667, 670, 699, 701]}, "(0, ζ, 0)": {"ζ = 0": [0, 0, 0, 73, 87, 103, 117, 130, 131, 137, 141, 145, 157, 169, 177, 178, 185, 194, 198, 209, 256, 260, 261, 271, 278, 286, 304, 317, 320, 324, 337, 346, 355, 358, 362, 364, 397, 399, 399, 418, 418, 419, 420, 427, 440, 452, 494, 522, 536, 542, 547, 548, 551, 551, 553, 560, 638, 653, 678, 692], "ζ = 1/4*": [52, 56, 75, 90, 104, 111, 119, 132, 135, 140, 141, 144, 171, 175, 182, 186, 194, 205, 211, 233, 235, 236, 264, 279, 299, 303, 306, 313, 316, 330, 331, 343, 351, 354, 355, 362, 379, 388, 405, 416, 418, 427, 428, 440, 444, 446, 498, 513, 538, 541, 541, 544, 548, 550, 564, 568, 648, 657, 682, 694], "ζ = 1/2": [85, 85, 96, 96, 111, 111, 126, 126, 135, 135, 140, 140, 191, 191, 201, 201, 214, 214, 217, 217, 240, 240, 282, 282, 298, 298, 314, 314, 318, 318, 340, 340, 344, 344, 358, 358, 368, 368, 413, 413, 418, 418, 436, 436, 464, 464, 498, 498, 537, 537, 543, 543, 549, 549, 572, 572, 661, 661, 691, 691]}, "(0, 0, ζ)": {"ζ = 0": [0, 0, 0, 73, 87, 103, 117, 130, 131, 137, 137, 145, 157, 163, 177, 178, 185, 194, 197, 212, 256, 260, 261, 271, 278, 285, 304, 317, 320, 323, 346, 349, 349, 358, 364, 369, 369, 397, 399, 399, 418, 420, 427, 440, 451, 458, 494, 521, 536, 542, 545, 548, 551, 551, 553, 560, 638, 650, 678, 692], "ζ = 1/4*": [36, 40, 63, 78, 91, 102, 119, 130, 135, 136, 138, 140, 162, 165, 170, 179, 181, 191, 191, 218, 237, 261, 265, 276, 279, 284, 308, 314, 315, 330, 344, 345, 349, 357, 359, 368, 377, 394, 400, 402, 407, 421, 441, 442, 448, 471, 487, 513, 539, 542, 544, 548, 552, 552, 553, 559, 647, 654, 683, 693], "ζ = 1/2": [60, 60, 73, 73, 118, 118, 121, 121, 131, 131, 138, 138, 156, 156, 183, 183, 184, 184, 199, 199, 237, 237, 273, 273, 298, 298, 307, 307, 318, 318, 341, 341, 350, 350, 366, 366, 386, 386, 402, 402, 410, 410, 444, 444, 467, 467, 494, 494, 543, 543, 546, 546, 553, 553, 556, 556, 656, 656, 691, 691]}}, "density_of_states": {"bin_width_cm-1": 40, "percent_of_modes": [0, 2, 10, 8, 6, 8, 6, 8, 9, 9, 8, 1, 5, 10, 3, 0, 4, 3]}, "mean_frequency_cm-1": 337, "mean_frequency_by_element_cm-1": {"La": 134, "Co": 319, "Cr": 320, "O": 410}, "debye_temperature_of_the_mean_frequency_K": 646, "widest_gap_cm-1": 66, "branch_groups": [{"branches": 12, "range_cm-1": [0, 150], "kinetic_energy_percent": {"La": 83, "O": 11}}, {"branches": 44, "range_cm-1": [156, 572], "kinetic_energy_percent": {"O": 70, "Co": 13, "Cr": 13}}, {"branches": 4, "range_cm-1": [638, 701], "kinetic_energy_percent": {"O": 94}}], "zero_point_energy_meV_per_atom": 62.6, "vibrational_free_energy_meV_per_atom": {"50 K": 62, "100 K": 61, "200 K": 52, "298 K": 35, "600 K": -53, "1000 K": -225}, "vibrational_entropy_J_per_K_mol_atoms": {"50 K": 1.1, "100 K": 4.6, "200 K": 12.7, "298 K": 19.8, "600 K": 35.1, "1000 K": 47.3}, "isochoric_heat_capacity_J_per_K_mol_atoms": {"50 K": 2.8, "100 K": 7.9, "200 K": 15.7, "298 K": 19.6, "600 K": 23.4, "1000 K": 24.3}, "isochoric_specific_heat_at_298_K_J_per_g_K": 0.405, "mean_on_site_force_constant_N_per_m": {"La": 183, "Co": 402, "Cr": 352, "O": 181}, "rms_displacement_along_one_axis_at_298_K_Å": {"La": 0.067, "Co": 0.051, "Cr": 0.054, "O": 0.079}, "rms_displacement_along_one_axis_at_0_K_Å": {"La": 0.032, "Co": 0.033, "Cr": 0.035, "O": 0.056}, "rms_displacement_by_axis_at_298_K_Å": {"La": {"a": 0.066, "b": 0.069, "c": 0.066}, "Co": {"a": 0.051, "b": 0.051, "c": 0.051}, "Cr": {"a": 0.053, "b": 0.053, "c": 0.054}, "O": {"a": 0.077, "b": 0.082, "c": 0.077}}}, "structure": {"cell": {"a": 5.478, "b": 5.437, "c": 9.446, "beta": 125.35}, "sites": [["La", "4e", 0.2453, 0.0202, 0.7495], ["Co", "2a", 0, 0, 0], ["Cr", "2d", 0.5, 0, 0.5], ["O", "4e", 0.1886, 0.228, 0.4656], ["O", "4e", 0.2364, 0.7232, 0.4654], ["O", "4e", 0.3118, 0.0065, 0.2473]], "relaxed_in": "r²SCAN+U (U = 2.3 eV on Co and 1 eV on Cr)", "starting_structure": "a guess, made by putting other elements into another crystal's structure, and relaxing or resizing it with learned potentials"}, "ground_state": {"method": "r²SCAN+U", "program": "dft", "energy_above_hull_meV_per_atom": 0, "magnetic_order": "ferromagnetic"}, "notes_on_the_results": {"notes": ["The optical frequencies at Γ are without the shift of the longitudinal modes, which takes none above the highest.", "The zone's boundary is listed only where a wave doubles the cell. The softest mode there has 74% of its kinetic energy on La and 19% on O, and moves the atoms mostly along b.", "The forces are those of its calculated ferromagnetic order at 0 K."]}, "run_times": {"this_property": ["r²SCAN+U single point, 145 runs (spin-polarised): from 31 s (20 atoms, 128 k-points) to 4.8 min (40 atoms, 64 k-points) on 16 vCPUs, summing to 4.6 h.", "PBEsol+U single point (20 atoms, 36 k-points, spin-polarised): 20 s on 4 vCPUs (AMD EPYC).", "PBEsol+U single point (20 atoms, 200 k-points, spin-polarised): 19 s on 16 vCPUs (AMD EPYC).", "PBEsol+U relaxation (20 atoms, 36 k-points, spin-polarised, 6 steps): 14 s on 16 vCPUs (AMD EPYC).", "PBEsol+U single point with band energies, 2 runs (20 atoms, 200 k-points, spin-polarised): 24 s (bands at 40 k-points) and 30 s (bands at 97 k-points) on 16 vCPUs (AMD EPYC).", "PBEsol+U DFPT permittivity and Born charges with their ground state (20 atoms, 96 k-points, further k-points of its own for the field's response, spin-polarised): 91 s on 16 vCPUs (AMD EPYC).", "phonopy, phonon spectrum and thermal properties from given force constants (20 atoms): 14 s on 4 vCPUs (Intel Xeon).", "phonopy, phonon density of states from given force constants (20 atoms): 5 s on 4 vCPUs (Intel Xeon).", "phonopy, phonon dispersion from given force constants (20 atoms): 3 s on 4 vCPUs (Intel Xeon).", "Together these used 75 vCPU-hours."]}}